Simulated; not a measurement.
{"formula": "Sr2NdTaO6", "space_group": "P2_1/c", "property": "phonon spectrum", "method": {"name": "harmonic phonons by finite displacements in r²SCAN", "program": "Our DFT code for the forces and phonopy 4.13 for the interpolation, with our own scripts for the force constants and sums", "known_error": "In our tests of r²SCAN on insulators without moments, the highest optical frequency at Γ, without any longitudinal shift, was typically 1.3% from the measured one (91 crystals) and the entropy at 298 K 1.2% (62), with nine in ten within about 6 and 4%, but one soft polar mode was 30% too low."}, "notes": ["The force constants are from frozen waves at 8 distinct wavevectors, on a superlattice that is at least 11 Å across.", "The LO–TO splitting is from Born charges and ε∞ found by perturbation theory in our DFT code with r²SCAN.", "The sums over the modes are given whether or not the crystal survives to each temperature, and leave out anharmonicity and thermal expansion.", "The sums also lack the part of the 4f electrons that are held in the core.", "An instability between the calculated wavevectors could be missed, as could a weak one to a uniform strain.", "The Debye temperature is that of a Debye spectrum with the same mean frequency, and can lie far from the usual one, which rests on the sound waves.", "The dispersion's lines are in the reciprocal axes of the conventional cell, and run from Γ up to the wave that doubles the primitive cell. A point with * is interpolated, which is least sure for the lowest branches, and can make a real mode imaginary. At ζ = 0 the longitudinal modes have their shift for that direction.", "Wavevectors q are in the reciprocal axes of the conventional cell.", "Our tests of these vibrations against measurement had no crystal with a partly filled 4f shell in the core.", "The values leave out spin–orbit coupling.", "The remaining notes are on the crystal's structure and ground state.", "Nd is calculated as trivalent, with its 4f electrons held in the core, so their moment and levels are left out. Its PAW file is pslibrary's, regenerated with an added f projector that was set by agreement with VASP.", "The gap in r²SCAN is usually too narrow, but the 4f levels that are left out, above all Pr's and Tb's, can really lie inside a wide gap, and make the real one narrower still.", "The ground state's values with spin–orbit coupling are our DFT code's without it, plus the changes that VASP finds in r²SCAN, since our DFT code can't add it with our PAW files that hold 4f electrons in the core."], "values": {"has_imaginary_modes": false, "highest_frequency_cm-1": 780, "optical_frequencies_at_gamma_cm-1": [77, 80, 86, 92, 100, 108, 110, 110, 113, 116, 123, 138, 139, 143, 147, 148, 159, 162, 163, 173, 179, 186, 188, 190, 214, 216, 230, 232, 232, 256, 270, 283, 284, 290, 296, 316, 344, 347, 354, 384, 405, 414, 418, 422, 447, 471, 477, 478, 488, 503, 504, 551, 561, 567, 679, 771, 780], "frequencies_at_zone_boundary_cm-1": {"q = (1/2, 0, 0)": [52, 60, 67, 72, 78, 85, 87, 93, 96, 100, 102, 106, 130, 136, 139, 140, 153, 153, 158, 160, 167, 169, 169, 182, 191, 192, 206, 206, 218, 224, 246, 252, 260, 260, 290, 291, 313, 322, 332, 341, 363, 365, 389, 401, 431, 435, 440, 440, 510, 512, 522, 524, 527, 527, 538, 540, 689, 693, 765, 766], "q = (0, 0, 1/2)": [52, 52, 57, 57, 84, 84, 102, 102, 108, 108, 118, 118, 130, 130, 131, 131, 144, 144, 150, 150, 163, 163, 184, 184, 189, 189, 199, 199, 234, 234, 235, 235, 266, 266, 284, 284, 301, 301, 328, 328, 385, 385, 404, 404, 413, 413, 432, 432, 476, 476, 503, 503, 528, 528, 562, 562, 678, 678, 774, 774], "q = (0, 1/2, 1/2)": [58, 58, 76, 76, 80, 80, 89, 89, 92, 92, 107, 107, 141, 141, 145, 145, 157, 157, 165, 165, 167, 167, 179, 179, 187, 187, 205, 205, 226, 226, 250, 250, 254, 254, 302, 302, 320, 320, 340, 340, 375, 375, 394, 394, 414, 414, 433, 433, 511, 511, 527, 527, 529, 529, 540, 540, 693, 693, 765, 765], "q = (1/2, 1/2, 1/2)": [58, 58, 62, 62, 89, 89, 93, 93, 96, 96, 105, 105, 107, 107, 122, 122, 152, 152, 155, 155, 166, 166, 179, 179, 196, 196, 203, 203, 231, 231, 252, 252, 268, 268, 296, 296, 321, 321, 341, 341, 354, 354, 392, 392, 419, 419, 447, 447, 476, 476, 489, 489, 496, 496, 562, 562, 681, 681, 771, 771], "q = (1/2, 1/2, 0)": [67, 67, 77, 77, 85, 85, 91, 91, 95, 95, 100, 100, 109, 109, 119, 119, 144, 144, 165, 165, 170, 170, 184, 184, 198, 198, 200, 200, 246, 246, 256, 256, 271, 271, 297, 297, 321, 321, 338, 338, 357, 357, 381, 381, 429, 429, 442, 442, 479, 479, 492, 492, 532, 532, 544, 544, 684, 684, 768, 768], "q = (0, 1/2, 0)": [67, 67, 75, 75, 79, 79, 91, 91, 102, 102, 112, 112, 118, 118, 142, 142, 144, 144, 165, 165, 170, 170, 180, 180, 190, 190, 209, 209, 227, 227, 251, 251, 270, 270, 301, 301, 311, 311, 329, 329, 376, 376, 396, 396, 414, 414, 434, 434, 483, 483, 523, 523, 534, 534, 546, 546, 690, 690, 767, 767], "q = (1/2, 0, 1/2)": [68, 68, 72, 72, 80, 80, 88, 88, 100, 100, 102, 102, 131, 131, 135, 135, 147, 147, 153, 153, 174, 174, 184, 184, 187, 187, 196, 196, 238, 238, 244, 244, 263, 263, 285, 285, 323, 323, 328, 328, 368, 368, 388, 388, 436, 436, 442, 442, 487, 487, 514, 514, 529, 529, 548, 548, 687, 687, 768, 768]}, "dispersion_cm-1": {"(ζ, 0, 0)": {"ζ = 0": [0, 0, 0, 77, 84, 86, 92, 100, 108, 110, 113, 116, 119, 123, 139, 140, 143, 147, 148, 161, 163, 173, 179, 186, 188, 189, 197, 214, 216, 230, 232, 245, 256, 270, 283, 284, 294, 305, 343, 347, 354, 384, 405, 411, 414, 418, 422, 447, 472, 477, 478, 497, 504, 551, 561, 567, 675, 679, 771, 780], "ζ = 1/4*": [47, 55, 62, 76, 81, 82, 95, 98, 99, 101, 112, 116, 118, 131, 135, 135, 140, 149, 153, 157, 164, 173, 180, 186, 190, 199, 204, 204, 220, 232, 233, 256, 261, 270, 279, 298, 301, 304, 326, 340, 368, 374, 388, 404, 423, 430, 435, 441, 487, 488, 501, 508, 522, 543, 553, 557, 681, 681, 770, 775], "ζ = 1/2": [52, 60, 67, 72, 78, 85, 87, 93, 96, 100, 102, 106, 130, 136, 139, 140, 153, 153, 158, 160, 167, 169, 169, 182, 191, 192, 206, 206, 218, 224, 246, 252, 260, 260, 290, 291, 313, 322, 332, 341, 363, 365, 389, 401, 431, 435, 440, 440, 510, 512, 522, 524, 527, 527, 538, 540, 689, 693, 765, 766]}, "(0, ζ, 0)": {"ζ = 0": [0, 0, 0, 77, 80, 89, 92, 101, 108, 110, 110, 113, 116, 123, 138, 139, 146, 148, 159, 159, 162, 163, 173, 186, 188, 190, 192, 214, 217, 230, 232, 234, 270, 282, 284, 290, 296, 316, 343, 344, 354, 381, 384, 405, 414, 418, 423, 447, 471, 478, 488, 502, 503, 551, 561, 567, 678, 679, 771, 780], "ζ = 1/4*": [41, 46, 75, 79, 83, 89, 90, 92, 100, 109, 111, 112, 117, 124, 124, 133, 141, 152, 159, 166, 167, 172, 173, 185, 189, 192, 194, 217, 220, 231, 248, 252, 260, 263, 294, 298, 308, 320, 334, 340, 348, 386, 394, 404, 410, 413, 428, 443, 480, 483, 496, 508, 515, 549, 554, 562, 682, 683, 768, 777], "ζ = 1/2": [67, 67, 75, 75, 79, 79, 91, 91, 102, 102, 112, 112, 118, 118, 142, 142, 144, 144, 165, 165, 170, 170, 180, 180, 190, 190, 209, 209, 227, 227, 251, 251, 270, 270, 301, 301, 311, 311, 329, 329, 376, 376, 396, 396, 414, 414, 434, 434, 483, 483, 523, 523, 534, 534, 546, 546, 690, 690, 767, 767]}, "(0, 0, ζ)": {"ζ = 0": [0, 0, 0, 77, 85, 86, 95, 100, 108, 110, 113, 116, 121, 123, 139, 139, 143, 147, 148, 162, 163, 173, 179, 186, 188, 189, 199, 214, 216, 232, 232, 242, 256, 270, 283, 284, 295, 314, 344, 347, 354, 384, 396, 405, 414, 418, 422, 447, 474, 477, 478, 502, 504, 551, 561, 567, 672, 679, 771, 780], "ζ = 1/4*": [29, 31, 59, 70, 77, 83, 95, 97, 107, 113, 115, 124, 124, 132, 133, 137, 140, 143, 149, 157, 157, 177, 179, 184, 189, 191, 194, 208, 223, 233, 234, 241, 263, 268, 275, 289, 296, 311, 329, 341, 370, 387, 402, 402, 414, 420, 420, 443, 475, 478, 495, 502, 504, 547, 561, 564, 675, 679, 772, 778], "ζ = 1/2": [52, 52, 57, 57, 84, 84, 102, 102, 108, 108, 118, 118, 130, 130, 131, 131, 144, 144, 150, 150, 163, 163, 184, 184, 189, 189, 199, 199, 234, 234, 235, 235, 266, 266, 284, 284, 301, 301, 328, 328, 385, 385, 404, 404, 413, 413, 432, 432, 476, 476, 503, 503, 528, 528, 562, 562, 678, 678, 774, 774]}}, "density_of_states": {"bin_width_cm-1": 40, "percent_of_modes": [0, 7, 14, 11, 12, 5, 7, 6, 5, 5, 6, 2, 7, 5, 1, 0, 0, 3, 0, 3]}, "mean_frequency_cm-1": 288, "mean_frequency_by_element_cm-1": {"Sr": 130, "Nd": 148, "Ta": 174, "O": 383}, "debye_temperature_of_the_mean_frequency_K": 553, "widest_gap_cm-1": 105, "branch_groups": [{"branches": 48, "range_cm-1": [0, 447], "kinetic_energy_percent": {"O": 50, "Sr": 25, "Nd": 12, "Ta": 12}}, {"branches": 8, "range_cm-1": [471, 567], "kinetic_energy_percent": {"O": 99}}, {"branches": 2, "range_cm-1": [672, 694], "kinetic_energy_percent": {"O": 96}}, {"branches": 2, "range_cm-1": [765, 780], "kinetic_energy_percent": {"O": 99}}], "zero_point_energy_meV_per_atom": 53.6, "vibrational_free_energy_meV_per_atom": {"50 K": 53, "100 K": 51, "200 K": 38, "298 K": 16, "600 K": -88, "1000 K": -284}, "vibrational_entropy_J_per_K_mol_atoms": {"50 K": 2.2, "100 K": 7.4, "200 K": 17.2, "298 K": 24.9, "600 K": 40.5, "1000 K": 52.8}, "isochoric_heat_capacity_J_per_K_mol_atoms": {"50 K": 4.7, "100 K": 10.7, "200 K": 17.5, "298 K": 20.6, "600 K": 23.6, "1000 K": 24.4}, "isochoric_specific_heat_at_298_K_J_per_g_K": 0.346, "mean_on_site_force_constant_N_per_m": {"Sr": 108, "Nd": 234, "Ta": 449, "O": 168}, "rms_displacement_along_one_axis_at_298_K_Å": {"Sr": 0.091, "Nd": 0.07, "Ta": 0.059, "O": 0.096}, "rms_displacement_along_one_axis_at_0_K_Å": {"Sr": 0.042, "Nd": 0.032, "Ta": 0.027, "O": 0.061}, "rms_displacement_by_axis_at_298_K_Å": {"Sr": {"a": 0.09, "b": 0.088, "c": 0.091}, "Nd": {"a": 0.071, "b": 0.068, "c": 0.073}, "Ta": {"a": 0.059, "b": 0.058, "c": 0.058}, "O": {"a": 0.094, "b": 0.095, "c": 0.097}}}, "structure": {"cell": {"a": 5.871, "b": 6.015, "c": 10.203, "beta": 124.82}, "sites": [["Sr", "4e", 0.2604, 0.0443, 0.7487], ["Nd", "2a", 0, 0, 0], ["Ta", "2d", 0.5, 0, 0.5], ["O", "4e", 0.1772, 0.0352, 0.2722], ["O", "4e", 0.2735, 0.6863, 0.0469], ["O", "4e", 0.3732, 0.2729, 0.555]], "relaxed_in": "r²SCAN", "starting_structure": "a measured one from the Crystallography Open Database"}, "ground_state": {"method": "r²SCAN", "program": "our DFT code", "energy_above_hull_meV_per_atom": 0, "magnetic_order_without_4f_moments": "none"}, "notes_on_the_results": {"notes": ["The optical frequencies at Γ are without the shift of the longitudinal modes, which takes none above the highest.", "The zone's boundary is listed only where a wave doubles the cell. The softest mode there has 42% of its kinetic energy on Sr, 39% on Nd and 18% on O."]}, "run_times": {"this_property": ["Our DFT code, r²SCAN single point, 37 runs (20 atoms, 32 k-points): 22 to 32 s each on 4 vCPUs (AMD EPYC), summing to 17 min.", "Our DFT code, r²SCAN single point, 108 runs (40 atoms, 16 k-points): 15 to 25 s each on 16 vCPUs (AMD EPYC), summing to 34 min.", "Our DFT code, r²SCAN DFPT permittivity and Born charges with their ground state (20 atoms, 36 k-points, 144-point k-mesh for the field's response in a reduced basis): 2.5 min on 16 vCPUs (AMD EPYC).", "phonopy, phonon spectrum and thermal properties from given force constants (20 atoms): 5 s on 4 vCPUs (AMD EPYC).", "phonopy, phonon density of states from given force constants (20 atoms): 3 s on 4 vCPUs (AMD EPYC).", "phonopy, phonon dispersion from given force constants (20 atoms): 2 s on 4 vCPUs (AMD EPYC).", "Together these used 11 vCPU-hours."]}}